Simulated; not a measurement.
{"formula": "MgS", "space_group": "Fm-3m", "property": "the electronic and static permittivities, Born charges and optical vibrations at Γ", "method": {"name": "the dielectric response, starting from the crystal as relaxed in B3LYP", "program": "our DFT code", "run_in": "B3LYP", "as_run": ["Our DFT code calculated the response to a field and the vibrations at Γ by perturbation theory in B3LYP, for the relaxed crystal."], "by_quantity": ["birefringence: B3LYP, of the electrons alone, at long wavelengths; in size", "refractive index: B3LYP, of the electrons alone, at long wavelengths"], "in_general": "Perturbation theory gives the electronic permittivity and, except in most magnets, the Born charges. Where it can't take the ground state's functional, another stands in. Harmonic vibrations give the ions' part. Against measurements, r²SCAN's electronic permittivity was typically 5% off (HSE06's 2%), at worst 31% high or 66% low, and the top frequency 3%. Across 120 crystals, r²SCAN's static permittivity was typically 4% off below 20, and 21% above. Our DFT code gives the electrons' response and force constants. A repeat uses VASP. Our own scripts take slopes where runs give only forces or Berry phases, impose symmetry and sum rules, find the modes, and apply Gonze and Lee's formulas."}, "notes": ["Our DFT code calculated the response to a field and the vibrations at Γ by perturbation theory in B3LYP, for the relaxed crystal."], "values": {"electronic_permittivity": 4.81, "static_permittivity": 18.4, "refractive_index": 2.193, "birefringence": 0, "lowest_optical_vibration_at_Γ_in_cm⁻¹": 202, "highest_vibration_at_Γ_without_the_longitudinal_shift_in_cm⁻¹": 202, "highest_vibration_at_Γ_with_the_longitudinal_shift_in_cm⁻¹": 396}, "structure": {"cell": {"a": 5.246}, "sites": [["Mg", "4a", 0, 0, 0], ["S", "4b", 0.5, 0.5, 0.5]], "relaxed_in": "B3LYP", "starting_structure": "a measured one from the Crystallography Open Database"}, "notes_on_the_results": {"notes": ["Electronic permittivity ε∞, with the ions held: 4.81. Well below the gap and above the vibrations, the mean gives a refractive index of 2.193.", "Born charges in e, as means over directions: Mg +2.38, S −2.38.", "Static permittivity, with the ions free and the cell held: 18.4. The ions' part comes from the vibration at 202 cm⁻¹, whose kinetic energy is 57% Mg and 43% S.", "Optical vibrations at Γ, without the longitudinal shift, in cm⁻¹: 202* (×3). Those marked * are infrared-active. With the field that a long polar wave brings, the highest frequency in any direction is 396 cm⁻¹."]}, "run_times": {"this_calculation": ["Our DFT code, B3LYP DFPT Γ-point phonons with their ground state (2 atoms, 6×6×6 k-mesh): 11 s on 16 vCPUs (Intel Xeon).", "Our DFT code, B3LYP single point (2 atoms, 4×4×4 k-mesh): 5 s on 16 vCPUs (Intel Xeon).", "Our DFT code, B3LYP DFPT permittivity and Born charges with their ground state, 2 runs (2 atoms): 7 s (4×4×4 k-mesh) and 22 s (7×7×7 k-mesh) on 16 vCPUs.", "Together these used 12 vCPU-minutes."]}}